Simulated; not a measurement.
{"formula": "K6TcF12", "space_group": "P-1", "property": "magnetic ground state among collinear orders", "method": {"name": "r²SCAN", "program": "dft", "known_error": "On insulators without a U in our tests, it told rightly whether a magnet has a net moment or is an antiferromagnet in 124 of 135, missed measured ordered moments by 0.4 μB on average, and gave an order to 9 of 22 that really have none. Its competing phases and elements may have used any of our builds. Put on one zero, their energies agreed within 0.13 meV per atom in nine of ten, but about one magnetic run in fifty ended in another state."}, "notes": ["The moments are spins alone, and a site's is that within a sphere whose radius is about 0.4 of its atom's shortest bond. That holds only a third to three quarters of a 4d or 5d ion's spin.", "A label such as F6 counts that element's sites, in the structure's order."], "caution": "Some of these results are doubtful; see the notes after them.", "values": {"magnetic_order": "ferromagnetic", "kind_of_order_is_decided_in_this_method": false, "net_moment_μB_per_formula_unit": 3.0, "magnetisation_T": 0.098, "site_moments_μB": {"Tc": 1.12, "F6": 0.48, "F2": 0.03, "F1": 0.03, "F4": 0.09}, "list_of_orders": [{"order": "parallel spins, with other directions of the spins on F (a net 1.0 μB per formula unit)", "energy_meV_per_magnetic_atom": -0.2}, {"order": "spins opposed in all of the Tc–Tc pairs at 6.97 Å, all at 7.15 Å and all at 7.60 Å, with other directions of the spins on F (a net 0.0 μB per formula unit)", "energy_meV_per_magnetic_atom": -0.1}, {"order": "spins opposed in all of the Tc–Tc pairs at 6.97 Å, all at 7.15 Å and all at 7.60 Å, with other directions of the spins on F (a net 1.0 μB per formula unit)", "energy_meV_per_magnetic_atom": -0.1}, {"order": "spins opposed in all of the Tc–Tc pairs at 6.97 Å, all at 7.15 Å and all at 7.60 Å", "energy_meV_per_magnetic_atom": -0.1}, {"order": "parallel spins (a net 3.0 μB per formula unit)", "energy_meV_per_magnetic_atom": 0}]}, "structure": {"cell": {"a": 6.972, "b": 7.152, "c": 7.603, "alpha": 69.72, "beta": 88.01, "gamma": 87.18}, "sites": [["K", "2i", 0.0934, 0.3646, 0.375], ["K", "2i", 0.3835, 0.7065, 0.8004], ["K", "2i", 0.4644, 0.7513, 0.3096], ["Tc", "1a", 0, 0, 0], ["F", "2i", 0.0019, 0.7944, 0.9018], ["F", "2i", 0.042, 0.8176, 0.24], ["F", "2i", 0.2589, 0.5257, 0.5878], ["F", "2i", 0.273, 0.014, 0.9581], ["F", "2i", 0.3373, 0.5376, 0.1436], ["F", "2i", 0.3658, 0.0465, 0.4735]], "relaxed_in": "r²SCAN", "starting_structure": "a calculated one from the Alexandria database"}, "ground_state": {"method": "r²SCAN", "program": "dft", "energy_above_hull_meV_per_atom": 77}, "notes_on_the_results": {"notes": ["By their coarse meshes of k-points, the list's energies can be several meV off.", "The lowest orders that were compared lie within 1 meV per magnetic atom of each other, so in this method the crystal would order only below about 10 K, if at all, unless other pairs of spins couple more strongly.", "The crystal's relaxation began in space group R-3 with 19 atoms in the primitive cell, and didn't keep that symmetry.", "The magnetic order is undecided, since the lowest states are too close to rank with confidence. One of them has a net moment of 1.0 μB per formula unit, and the values are for another.", "No state is clearly lower than this one, of those found from 25 collinear starts. The list's distances and energies, per Tc, are from rougher runs with fewer k-points, on one structure close to the final one. In the list, each spin on F was started as it lies to its nearest metal spin in this state, unless it has other directions. With the full k-points, but no atom moved, the lowest start with other directions of those spins lies 0.2 meV per Tc below this state. The list leaves out further states, from −0.1 up.", "The starting structure's symmetry leaves electrons in a partly filled degenerate level, so strains that split it were tried too, and led to this state.", "Parallel spins gain 591 meV per Tc on leaving the crystal's symmetry, under which the electrons share a degenerate level's orbitals equally. That comes from filling some of those orbitals rather than others, together with the distortion, and mostly from the filling if the atoms hardly move.", "Without a U, the gap in r²SCAN of a compound with moments on an open d shell can be several times too narrow."]}}